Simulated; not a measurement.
{"formula": "Y2Pd5Cu5", "space_group": "Pmmm", "property": "orbital make-up of the electronic states", "method": {"name": "r²SCAN, with Löwdin's projections of the states", "program": "our DFT code", "known_error": "In our tests on 61 crystals, our DFT code and VASP agreed within 0.05 eV on a centre and 1 point on a share nine times in ten, but another choice of orbitals often changes a share by 10 to 60% of itself, and typically moves a centre by 0.1 eV, or by 0.3 for an early metal's d and 0.7 for a metal's p."}, "notes": ["Our DFT code projects the states on free atoms' orbitals, made orthogonal by Löwdin's method, and our own script averages over energy, so counts and shares are approximate.", "A shell's centre is the mean energy of the middle 80% of its filled states, over all its element's atoms, and its marks are the means around their 10% and 90% points. Its count includes its share of the bonds, so a formally empty shell has one too.", "Energies are from the Fermi level, and states are counted down to −12 eV, or −17 for Y 4d. A shell may have gaps between its marks, so its centre is a mean and needn't be a level. Weight in a distant band can pull a mark far out, and the centre too.", "Densities of states are of both spins, and are converged to about 5%, except beside narrow peaks and in dips. Those at the Fermi level are averaged over about 0.1 eV, so beside a steep edge they take in its tail.", "The d shell of Y is wide enough to take in part of the neighbours' states, so its weight in the filled states and at the Fermi level can be too high."], "caution": "Some of these results are doubtful; see the notes after them.", "values": {"filled_shells": {"Y 4d": {"electrons_per_atom": 1.9, "centre_eV": -2.86, "lower_mark_eV": -5.1, "upper_mark_eV": -0.5}, "Pd 4d": {"electrons_per_atom": 9.4, "centre_eV": -3.08, "lower_mark_eV": -4.9, "upper_mark_eV": -1.2}, "Cu 3d": {"electrons_per_atom": 9.7, "centre_eV": -2.87, "lower_mark_eV": -4.3, "upper_mark_eV": -1.6}}, "states_at_the_fermi_level_per_eV_per_atom": 0.34, "mean_states_per_eV_per_atom_in_ranges_from_the_fermi_level": {"−1.5 to 0 eV": 0.72, "−0.3 to 0 eV": 0.4, "0 to 0.3 eV": 0.33, "0 to 1.5 eV": 0.47}, "shares_at_the_fermi_level_percent": {"Y 4d": 25, "Pd 4d": 22, "Cu 3d": 11, "the rest": 42}, "states_at_the_fermi_level_per_eV_per_atom_of_its_element": {"Y 4d": 0.5, "Pd 4d": 0.18, "Cu 3d": 0.092}}, "structure": {"cell": {"a": 4.043, "b": 5.382, "c": 8.905}, "sites": [["Y", "1a", 0, 0, 0], ["Y", "1g", 0, 0.5, 0.5], ["Pd", "1d", 0.5, 0, 0.5], ["Pd", "4v", 0.5, 0.2495, 0.2399], ["Cu", "1f", 0.5, 0.5, 0], ["Cu", "2q", 0, 0, 0.3314], ["Cu", "2r", 0, 0.5, 0.1527]], "relaxed_in": "r²SCAN", "starting_structure": "a guess, made by putting other elements into another crystal's structure, and relaxing or resizing it with learned potentials"}, "ground_state": {"method": "r²SCAN", "program": "our DFT code", "energy_above_hull_meV_per_atom": 84, "magnetic_order": "none"}, "notes_on_the_results": {"notes": ["Within 1.5 eV of the Fermi level the density of states, per eV and atom and averaged over about 0.1 eV, is highest (1.31) at the lower end of that range. Within 1.5 eV of the Fermi level it is lowest (0.32) at +0.25 eV.", "The rest of the states lies in shells that aren't named, such as most elements' outer s, or in no orbital, as between the atoms. At the Fermi level it is so large that the named shells are a poor description. Most metals' empty p shells aren't projected on, so their neighbours' counts and shares take in part of that weight.", "The remaining notes are on the crystal's structure and ground state.", "Another structure of this formula, one from Alexandria in space group Pmmm too but with its atoms arranged differently, lies 46 meV per atom below the crystal."]}, "run_times": {"this_property": ["Our DFT code, r²SCAN single point with density of states (12 atoms, 252 k-points, 1,536-point k-mesh for the density of states): 33 s on 16 vCPUs (AMD EPYC)."]}}